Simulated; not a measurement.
{"formula": "ThNi2B2C", "space_group": "I4/mmm", "property": "relaxed structure and formation energy", "method": {"name": "r²SCAN", "program": "our DFT code", "known_error": "On alloys and other crystals with few anions or none in our tests, it missed measured formation enthalpies by 0.05 eV per atom and volumes by 1.5% on average. Its competing phases and elements may have used any of our builds. Put on one zero, their energies agreed within 0.13 meV per atom in nine of ten, but about one magnetic run in fifty ended in another state."}, "notes": ["A learned potential took the relaxation's first steps, and DFT finished it. No distortion of lower symmetry was looked for, except any that an order of spins or orbitals brings, so the crystal may be unstable against one.", "The values with spin–orbit coupling rest on a further run, with no atom moved. All the others leave it out. In our tests on ThN and ThTe, the coupling raised the formation energy by 0.01 eV per atom in our DFT code, but by 0.06 and 0.03 in VASP.", "The hull is built from a list of measured and predicted phases of these elements, in the same method. Most of those were relaxed by a learned potential and then loosely by DFT, which in a few left the potential's cell as it was.", "In our tests the cohesive energies of 22 transition metals missed by 0.4 eV per atom on average, and a compound carries its elements' errors in proportion.", "In our tests the cohesive energies of Th to Cm missed by up to 1 eV per atom.", "The states at the Fermi level are averaged over about 0.1 eV.", "Our list of phases has no other structure of this formula, so none was compared.", "Thorium has no stable isotope, so this crystal is radioactive."], "structure": {"cell": {"a": 3.69, "c": 10.083}, "sites": [["Th", "2a", 0, 0, 0], ["Ni", "4d", 0, 0.5, 0.25], ["B", "4e", 0, 0, 0.3504], ["C", "2b", 0, 0, 0.5]], "relaxed_in": "r²SCAN", "before_relaxation": {"source": "a calculated one from the Materials Project", "space_group": "I4/mmm", "cell": {"a": 3.69, "c": 10.154}, "sites": [["Th", "2a", 0, 0, 0], ["Ni", "4d", 0, 0.5, 0.25], ["B", "4e", 0, 0, 0.3514], ["C", "2b", 0, 0, 0.5]]}}, "values": {"formation_energy_eV_per_atom": -0.514, "energy_above_hull_meV_per_atom": 0, "cohesive_energy_eV_per_atom": 6.39, "band_gap_eV": 0.0, "states_at_fermi_level_per_eV_per_atom": 0.54, "unenhanced_sommerfeld_coefficient_mJ_per_K2_per_mol_of_atoms": 1.27, "density_g_per_cm3": 9.26, "volume_Å3_per_atom": 11.44, "magnetic_order": "none", "formation_energy_with_spin_orbit_eV_per_atom": -0.512, "band_gap_with_spin_orbit_eV": 0.0, "states_at_fermi_level_with_spin_orbit_per_eV_per_atom": 0.53, "dimensions_of_bonding": 3, "is_polar": false, "nearest_neighbours_Å": {"B–C": 1.51, "Ni–B": 2.1, "Th–C": 2.61}, "neighbours": {"Th": "4 C at 2.61 Å, 10 B (8 at 3.01 and 2 at 3.53 Å), 8 Ni at 3.12 Å and 4 Th at 3.69 Å", "Ni": "4 B at 2.10 Å, 4 Ni at 2.61 Å and 4 Th at 3.12 Å [NiB₄ tetrahedron, angles 103 to 122°]", "B": "1 C at 1.51 Å and 4 Ni at 2.10 Å", "C": "2 B at 1.51 Å (180° apart) and 4 Th at 2.61 Å"}, "lowest_mixture_of_other_formulas": [{"formula": "ThNiBC", "space_group": "P4/nmm", "share_of_atoms": 0.485, "formation_energy_eV_per_atom": -0.567, "structure_is_from": "OQMD"}, {"formula": "ThNi12B6", "space_group": "Cmc2_1", "share_of_atoms": 0.288, "formation_energy_eV_per_atom": -0.417, "structure_is_by_analogy": true}, {"formula": "ThNiB4", "space_group": "I4/mmm", "share_of_atoms": 0.182, "formation_energy_eV_per_atom": -0.64, "structure_is_by_analogy": true}, {"formula": "C", "share_of_atoms": 0.045}], "energy_above_that_mixture_meV_per_atom": -3}, "measured": ["The measured superconducting critical temperature is 8 K (Lai et al., Physical Review B, 1995).", "Measured: band gap 0 eV (LuNi2B2C type, a metal, no gap).", "Measured: band gap 0 eV (a metal, no gap)."], "notes_on_the_results": {"notes": ["Through its 4 C, Th shares edges with 4 Th, and corners with 4 Th (Th–C–Th 180°). That count leaves out Ni and B.", "The formation energy is relative to fcc Th, ferromagnetic fcc Ni, α-rhombohedral B and graphite.", "The relaxed crystal is itself among the listed phases, one from the Materials Project, and the Materials Project or the COD lists a sample in its space group.", "No lower state came from starting with parallel or opposed spins."]}, "run_times": {"relaxation_and_ground_state": ["Our DFT code, r²SCAN single point, 11 runs: from 7 s (6 atoms, 512 k-points, light settings) to 20 s (12 atoms, 256 k-points, spin-polarised, light settings) on 4 vCPUs (AMD EPYC), summing to 2.1 min.", "Our DFT code, r²SCAN relaxation (6 atoms, 576 k-points, 5 steps): 12 s on 4 vCPUs (AMD EPYC).", "Our DFT code, r²SCAN single point with band energies (6 atoms, 800 k-points, bands at 284 k-points): 15 s on 4 vCPUs (AMD EPYC).", "Our DFT code, r²SCAN single point with density of states (6 atoms, 256 k-points, 2,048-point k-mesh for the density of states): 9 s on 4 vCPUs (AMD EPYC).", "Our DFT code, r²SCAN+SOC single point with density of states (6 atoms, 256 k-points, 2,048-point k-mesh for the density of states): 10 s on 16 vCPUs (AMD EPYC).", "Together these used 14 vCPU-minutes."]}}